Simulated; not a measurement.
{"formula": "Dy2(C5H2O4N2)2(SO4)·2H2O", "space_group": "C2/c", "property": "a calculation that gave no result", "of": {"calculation": "the study of doping limits"}, "method": {"name": "the study of doping limits, for the crystal as relaxed in r²SCAN+rVV10", "program": "VASP 6.6.1"}, "notes": ["The remaining notes are on the crystal's structure and ground state.", "Dy is calculated as trivalent, with its 4f electrons held in the core, so their moment and levels are left out. Its PAW file is pslibrary's, regenerated with an added f projector that was set by agreement with VASP.", "The gap in r²SCAN+rVV10 is usually too narrow, but the 4f levels that are left out, above all Pr's and Tb's, can really lie inside a wide gap, and make the real one narrower still."], "structure": {"cell": {"a": 20.935, "b": 6.584, "c": 12.869, "beta": 108.91}, "sites": [["Dy", "8f", 0.1474, 0.0662, 0.2858], ["C", "8f", 0.0823, 0.4764, 0.0876], ["C", "8f", 0.1261, 0.3894, 0.9596], ["C", "8f", 0.1322, 0.2323, 0.0337], ["C", "8f", 0.1543, 0.4241, 0.8696], ["C", "8f", 0.1646, 0.0318, 0.0446], ["O", "8f", 0.0413, 0.1101, 0.6999], ["O", "8f", 0.0493, 0.1426, 0.333], ["O", "8f", 0.1599, 0.3958, 0.3424], ["O", "8f", 0.173, 0.2744, 0.8255], ["O", "8f", 0.169, 0.0627, 0.633], ["O", "8f", 0.186, 0.041, 0.4728], ["O", "8f", 0.2385, 0.4012, 0.6809], ["N", "8f", 0.0939, 0.4591, 0.4961], ["N", "8f", 0.1054, 0.2897, 0.1134], ["H", "8f", 0.058, 0.4297, 0.6327], ["H", "8f", 0.0795, 0.3244, 0.4563], ["H", "8f", 0.2203, 0.4089, 0.7416], ["H", "8f", 0.2154, 0.2785, 0.6426], ["S", "4e", 0, 0.013, 0.25]], "relaxed_in": "r²SCAN+rVV10", "starting_structure": "a measured one from the Crystallography Open Database"}, "ground_state": {"method": "r²SCAN+rVV10", "program": "our DFT code", "energy_above_hull_meV_per_atom": 103, "magnetic_order_without_4f_moments": "none"}, "notes_on_the_results": {"notes": ["It was stopped before it finished."]}, "run_times": {"this_calculation": ["Our DFT code, r²SCAN single point, 2 runs (78 atoms): 14 s (16 k-points) and 15 s (60 k-points) on 16 vCPUs.", "Our DFT code, r²SCAN single point with band energies, 3 runs (78 atoms): from 14 s (16 k-points, bands at 5 k-points) to 19 s (30 k-points, bands at 4 k-points) on 16 vCPUs, summing to 52 s.", "Our DFT code, HSE06 single point with band energies (78 atoms, 9 k-points, bands at 1 k-point): 4.7 min on 32 vCPUs (Intel Xeon).", "Our DFT code, r²SCAN DFPT Γ-point phonons, permittivity and Born charges with their ground state (78 atoms, 16 k-points): 2.7 h on 16 vCPUs (AMD EPYC).", "Our DFT code, r²SCAN DFPT permittivity and Born charges with their ground state (78 atoms, 16 k-points): 14 min on 16 vCPUs (Intel Xeon).", "Our DFT code, RPA@r²SCAN dielectric matrix at one q-point with its ground state (78 atoms, 3 k-points, 3,500 empty bands, 100 eV screening cutoff): 8.5 min on 16 vCPUs (Intel Xeon).", "pydefect, finite-size charge corrections, 845 runs: 2 to 5 s each on 4 vCPUs, summing to 37 min.", "Our DFT code, DD-RSH-CAM's screened stand-in single point with band energies (78 atoms, 9 k-points, bands at 1 k-point): 6.4 min on 32 vCPUs (Intel Xeon).", "Our DFT code, DD-RSH-CAM single point (78 atoms, 9 k-points): 4.4 min on 32 vCPUs (Intel Xeon)."]}}